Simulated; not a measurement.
{"formula": "AgAlSe2", "space_group": "I-42d", "property": "relaxed structure and ground state", "method": {"name": "OFR2", "program": "VASP 6.6.1", "in_general": "The crystal is relaxed with density functional theory in VASP, a plane-wave PAW code, using OFR2, a meta-GGA functional that takes the density's Laplacian in place of the orbitals' kinetic energy, with spin. DFT starts from a learned potential's guess (PET-MAD or PET-OMat) where that lies near the starting structure, and from the starting structure too where the guess goes far. A few collinear magnetic orders are tried wherever a moment survives, and the relaxation keeps the starting symmetry unless such an order lowers it. All this is at 0 K, for perfectly ordered crystals, without zero-point energy, spin–orbit coupling, a Hubbard U or long-range dispersion forces. VASP gives the energies, forces and stresses, and our own optimiser moves the atoms and the cell, with the stress corrected for the finite cutoff. In our tests 14 of 17 magnets with up to four atoms gave a result, for 4 to 38 core-hours each, and most larger ones hadn't after three hours on 16 CPUs. Its stress missed its energy's slope by enough to move the volumes of elemental H, Mn and Fe by 4 to 5%, and its forces on Zr were noisy by up to 0.08 eV/Å. Two elements that it doesn't take here converged in it to energies that seem too low by over 0.1 eV per atom, and a compound could do the same.", "caveats": ["In our tests this functional took one or more elements, which it isn't run on, to energies that seem too low by over 0.1 eV per atom. A compound could do the same."]}, "values": {"volume_Å3_per_atom": 24.09, "density_g_per_cm3": 5.05, "formation_energy_eV_per_atom": -0.643, "band_gap_eV": 1.37, "least_direct_gap_eV": 1.37, "magnetic_order": "none"}, "structure": {"cell": {"a": 5.936, "c": 10.938}, "sites": [["Ag", "4a", 0, 0, 0], ["Al", "4b", 0, 0, 0.5], ["Se", "8d", 0.2832, 0.25, 0.125]], "relaxed_in": "OFR2", "starting_structure": "a measured one from the Crystallography Open Database", "before_relaxation": {"space_group": "I-42d", "cell": {"a": 5.956, "c": 10.75}, "sites": [["Ag", "4a", 0, 0, 0], ["Al", "4b", 0, 0, 0.5], ["Se", "8d", 0.27, 0.25, 0.125]]}}, "measured": ["Measured at an unlisted temperature: a = 5.956 Å and c = 10.750 Å (Hahn et al., Zeitschrift für anorganische und allgemeine Chemie, 1953; COD 1509160). The relaxed volume is 1.1% larger. In the measured cell, the relaxed fractional coordinates put every atom within 0.08 Å of its measured place."], "notes_on_the_results": {"notes": ["Relaxed AgAlSe₂: space group I-42d, 8 atoms in the primitive cell, 24.09 Å³ per atom, 5.05 g/cm³", "Neighbours: Ag has 4 Se at 2.63 Å [AgSe₄ tetrahedron, angles 106 to 117°]. Al has 4 Se at 2.39 Å [AlSe₄ tetrahedron]. Se has 2 Al at 2.39 Å and 2 Ag at 2.63 Å.", "Formation energy: −0.643 eV per atom, from fcc Ag (space group Fm-3m), fcc Al (space group Fm-3m) and trigonal Se (space group P3_121).", "Magnetism: no moments survive from a start with parallel spins.", "Band gap (OFR2): 1.37 eV, direct, at Γ."]}, "run_times": {"this_calculation": ["VASP, OFR2 single point, 2 runs (8 atoms): 1.8 min (3×3×3 k-mesh, spin-polarised, light settings) and 2.9 min (5×5×5 k-mesh) on 4 vCPUs (AMD EPYC).", "The learned potential PET-OMat, finite-difference Hessian to precondition DFT's relaxation (8 atoms): 17 s on 4 vCPUs (Intel Xeon).", "VASP, OFR2 relaxation (8 atoms, 3×3×3 k-mesh, 3 steps): 2.1 min on 4 vCPUs (Intel Xeon).", "VASP, OFR2 single point with band energies (8 atoms, 75 k-points, bands at 52 k-points): 1.8 min on 16 vCPUs (AMD EPYC).", "Together these used 57 vCPU-minutes."]}}